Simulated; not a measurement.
{"series": "A free film of a compound in the phase antipolar orthorhombic (Pbca) with (011) faces, 3 layers of cations thick, at its crystal's own lattice, bare", "what_changes": "the compound", "about": "These values are gathered from the members' own records, and the series may have further members that aren't given here. A pair of members is compared in the methods that have both. The methods disagree on it if two put it in opposite orders, each by more than any stated margin, and it's otherwise too close to tell if one is within that margin. Signs are counted likewise. A percentage is null where the mean size is within the margin. Agreement between methods doesn't show that they're right.", "quantities": [{"quantity": "the mean surface energy of its two faces, in J/m²", "methods_and_checks": ["Single points, in VASP unless another code is named, on r²SCAN+rVV10 structures that the learned potential PET-MAD searched, at 0 K with static nuclei. One-shot HSE06 is HSE06's energy and levels on r²SCAN+rVV10's orbitals, without self-consistency. r²SCAN+rVV10's bare surface energies, as means over Wulff shapes, against 17 measured on oxides, nearly all by calorimetry on powders: 28% off on average (our mark is 25%), and 7 are too large in size; the changes between them are 79% off (mark 50%), and 37 of 49 go the right way. This missed our marks. The measurements disagree too: monoclinic ZrO2 has 3.45 J/m² by its heat of solution (Radha et al., 2009), and 1.93 by that of adsorbing water (Drazin and Castro, 2015). r²SCAN+rVV10's shifts of the outer atoms, against 18 from diffraction on TiO2, Al2O3, MgO and ZnO: 64% off on average (our mark is 40%), and 12 are too large in size; 16 of 18 have the right sign. This missed our marks. A search with twice the effort, from another seed, found a lower form, by over 0.02 J/m², in 0 of 40 bare films that keep their phase. The largest gain was 0.00 J/m², or 0% of their mean surface energy. The records give the forms so found, but a film with no such start may have missed as much."], "members": [{"member": "HfO2", "note": "A film that we count as having left this phase is 0.26 J/m² lower in r²SCAN+rVV10. Any faces with which it leaves its phase are passed over, so its faces needn't be those that it has at other thicknesses. It was cut through a plane of cations, which left at least one face grooved or stepped, with its outer plane only partly filled. Its layers here are equal groups of cations in order of their heights as cut, and one may span two planes. It's so thin that our marks say little about its phase. Its cut leaves two unlike faces.", "r²SCAN+rVV10": 1.947, "r²SCAN": 1.689, "PBEsol": 1.569, "LDA": 1.816, "one-shot HSE06": 1.522, "HSE06": 1.516}, {"member": "ZrO2", "note": "A film that we count as having left this phase is 0.22 J/m² lower in r²SCAN+rVV10. Any faces with which it leaves its phase are passed over, so its faces needn't be those that it has at other thicknesses. It was cut through a plane of cations, which left at least one face grooved or stepped, with its outer plane only partly filled. Its layers here are equal groups of cations in order of their heights as cut, and one may span two planes. It's so thin that our marks say little about its phase. Its cut leaves two unlike faces.", "r²SCAN+rVV10": 1.772, "r²SCAN": 1.534, "PBEsol": 1.43, "LDA": 1.675, "one-shot HSE06": 1.4, "HSE06": 1.399}, {"member": "Hf0.5Zr0.5O2", "note": "A film that we count as having left this phase is 0.24 J/m² lower in r²SCAN+rVV10. Any faces with which it leaves its phase are passed over, so its faces needn't be those that it has at other thicknesses. It was cut through a plane of cations, which left at least one face grooved or stepped, with its outer plane only partly filled. Its layers here are equal groups of cations in order of their heights as cut, and one may span two planes. It's so thin that our marks say little about its phase. Its cut leaves two unlike faces.", "r²SCAN+rVV10": 1.855, "r²SCAN": 1.607, "PBEsol": 1.497, "LDA": 1.742, "one-shot HSE06": 1.458, "HSE06": 1.453}], "agreement": {"margin": 0.02, "all methods": {"on_each_member's_sign": {"agree": 3, "disagree": 0}, "on_each_pair's_order": {"agree": 3, "disagree": 0}}, "r²SCAN against r²SCAN+rVV10": {"on_each_member's_sign": {"agree": 3, "disagree": 0}, "on_each_pair's_order": {"agree": 3, "disagree": 0}, "mean_difference": -0.248, "mean_absolute_difference_as_percent_of_the_mean_size": 13.3, "mean_absolute_difference_in_changes_between_members_as_percent_of_their_mean_size": 11.4}, "PBEsol against r²SCAN+rVV10": {"on_each_member's_sign": {"agree": 3, "disagree": 0}, "on_each_pair's_order": {"agree": 3, "disagree": 0}, "mean_difference": -0.359, "mean_absolute_difference_as_percent_of_the_mean_size": 19.3, "mean_absolute_difference_in_changes_between_members_as_percent_of_their_mean_size": 20.6}, "LDA against r²SCAN+rVV10": {"on_each_member's_sign": {"agree": 3, "disagree": 0}, "on_each_pair's_order": {"agree": 3, "disagree": 0}, "mean_difference": -0.114, "mean_absolute_difference_as_percent_of_the_mean_size": 6.1, "mean_absolute_difference_in_changes_between_members_as_percent_of_their_mean_size": 19.4}, "one-shot HSE06 against r²SCAN+rVV10": {"on_each_member's_sign": {"agree": 3, "disagree": 0}, "on_each_pair's_order": {"agree": 3, "disagree": 0}, "mean_difference": -0.398, "mean_absolute_difference_as_percent_of_the_mean_size": 21.4, "mean_absolute_difference_in_changes_between_members_as_percent_of_their_mean_size": 30.3}, "HSE06 against r²SCAN+rVV10": {"on_each_member's_sign": {"agree": 3, "disagree": 0}, "on_each_pair's_order": {"agree": 3, "disagree": 0}, "mean_difference": -0.402, "mean_absolute_difference_as_percent_of_the_mean_size": 21.6, "mean_absolute_difference_in_changes_between_members_as_percent_of_their_mean_size": 33.1}}}, {"quantity": "the film's energy over the compound's usual crystal, in meV per cation", "methods_and_checks": ["Single points, in VASP unless another code is named, on r²SCAN+rVV10 structures that the learned potential PET-MAD searched, at 0 K with static nuclei. One-shot HSE06 is HSE06's energy and levels on r²SCAN+rVV10's orbitals, without self-consistency. r²SCAN+rVV10's bare surface energies, as means over Wulff shapes, against 17 measured on oxides, nearly all by calorimetry on powders: 28% off on average (our mark is 25%), and 7 are too large in size; the changes between them are 79% off (mark 50%), and 37 of 49 go the right way. This missed our marks. The measurements disagree too: monoclinic ZrO2 has 3.45 J/m² by its heat of solution (Radha et al., 2009), and 1.93 by that of adsorbing water (Drazin and Castro, 2015). r²SCAN+rVV10's shifts of the outer atoms, against 18 from diffraction on TiO2, Al2O3, MgO and ZnO: 64% off on average (our mark is 40%), and 12 are too large in size; 16 of 18 have the right sign. This missed our marks. A search with twice the effort, from another seed, found a lower form, by over 0.02 J/m², in 0 of 40 bare films that keep their phase. The largest gain was 0.00 J/m², or 0% of their mean surface energy. The records give the forms so found, but a film with no such start may have missed as much."], "members": [{"member": "HfO2", "note": "A film that we count as having left this phase is 0.26 J/m² lower in r²SCAN+rVV10. Any faces with which it leaves its phase are passed over, so its faces needn't be those that it has at other thicknesses. It was cut through a plane of cations, which left at least one face grooved or stepped, with its outer plane only partly filled. Its layers here are equal groups of cations in order of their heights as cut, and one may span two planes. It's so thin that our marks say little about its phase. Its cut leaves two unlike faces.", "r²SCAN+rVV10": 1490.0, "r²SCAN": 1315.4, "PBEsol": 1223.8, "LDA": 1395.9, "one-shot HSE06": 1202.4, "HSE06": 1199.0}, {"member": "ZrO2", "note": "A film that we count as having left this phase is 0.22 J/m² lower in r²SCAN+rVV10. Any faces with which it leaves its phase are passed over, so its faces needn't be those that it has at other thicknesses. It was cut through a plane of cations, which left at least one face grooved or stepped, with its outer plane only partly filled. Its layers here are equal groups of cations in order of their heights as cut, and one may span two planes. It's so thin that our marks say little about its phase. Its cut leaves two unlike faces.", "r²SCAN+rVV10": 1379.1, "r²SCAN": 1215.6, "PBEsol": 1137.1, "LDA": 1310.2, "one-shot HSE06": 1127.8, "HSE06": 1127.3}, {"member": "Hf0.5Zr0.5O2", "note": "A film that we count as having left this phase is 0.24 J/m² lower in r²SCAN+rVV10. Any faces with which it leaves its phase are passed over, so its faces needn't be those that it has at other thicknesses. It was cut through a plane of cations, which left at least one face grooved or stepped, with its outer plane only partly filled. Its layers here are equal groups of cations in order of their heights as cut, and one may span two planes. It's so thin that our marks say little about its phase. Its cut leaves two unlike faces.", "r²SCAN+rVV10": 1430.7, "r²SCAN": 1261.5, "PBEsol": 1177.7, "LDA": 1350.0, "one-shot HSE06": 1162.0, "HSE06": 1159.4}], "agreement": {"margin": 3.0, "all methods": {"on_each_member's_sign": {"agree": 3, "disagree": 0}, "on_each_pair's_order": {"agree": 3, "disagree": 0}}, "r²SCAN against r²SCAN+rVV10": {"on_each_member's_sign": {"agree": 3, "disagree": 0}, "on_each_pair's_order": {"agree": 3, "disagree": 0}, "mean_difference": -169.0, "mean_absolute_difference_as_percent_of_the_mean_size": 11.8, "mean_absolute_difference_in_changes_between_members_as_percent_of_their_mean_size": 10.0}, "PBEsol against r²SCAN+rVV10": {"on_each_member's_sign": {"agree": 3, "disagree": 0}, "on_each_pair's_order": {"agree": 3, "disagree": 0}, "mean_difference": -254.0, "mean_absolute_difference_as_percent_of_the_mean_size": 17.7, "mean_absolute_difference_in_changes_between_members_as_percent_of_their_mean_size": 21.8}, "LDA against r²SCAN+rVV10": {"on_each_member's_sign": {"agree": 3, "disagree": 0}, "on_each_pair's_order": {"agree": 3, "disagree": 0}, "mean_difference": -81.2, "mean_absolute_difference_as_percent_of_the_mean_size": 5.7, "mean_absolute_difference_in_changes_between_members_as_percent_of_their_mean_size": 22.7}, "one-shot HSE06 against r²SCAN+rVV10": {"on_each_member's_sign": {"agree": 3, "disagree": 0}, "on_each_pair's_order": {"agree": 3, "disagree": 0}, "mean_difference": -269.0, "mean_absolute_difference_as_percent_of_the_mean_size": 18.8, "mean_absolute_difference_in_changes_between_members_as_percent_of_their_mean_size": 32.7}, "HSE06 against r²SCAN+rVV10": {"on_each_member's_sign": {"agree": 3, "disagree": 0}, "on_each_pair's_order": {"agree": 3, "disagree": 0}, "mean_difference": -271.0, "mean_absolute_difference_as_percent_of_the_mean_size": 18.9, "mean_absolute_difference_in_changes_between_members_as_percent_of_their_mean_size": 35.3}}}, {"quantity": "the film's gap, in eV", "methods_and_checks": ["Single points, in VASP unless another code is named, on r²SCAN+rVV10 structures that the learned potential PET-MAD searched, at 0 K with static nuclei. One-shot HSE06 is HSE06's energy and levels on r²SCAN+rVV10's orbitals, without self-consistency. The crystals' ionisation energies in HSE06, one-shot or self-consistent, against 9 from photoemission on oxides and GaN: 7% off on average (our mark is 10%), and 3 are too large in size; the changes between them are 71% off (mark 50%), and 24 of 27 go the right way. This missed our marks. A search with twice the effort, from another seed, found a lower form, by over 0.02 J/m², in 0 of 40 bare films that keep their phase. The largest gain was 0.00 J/m², or 0% of their mean surface energy. The records give the forms so found, but a film with no such start may have missed as much. One-shot gaps are wider than self-consistent ones by 10% in TiO2, 32% in CeO2, and within 5% of them in our other compounds that had both."], "members": [{"member": "HfO2", "note": "A film that we count as having left this phase is 0.26 J/m² lower in r²SCAN+rVV10. Any faces with which it leaves its phase are passed over, so its faces needn't be those that it has at other thicknesses. It was cut through a plane of cations, which left at least one face grooved or stepped, with its outer plane only partly filled. Its layers here are equal groups of cations in order of their heights as cut, and one may span two planes. It's so thin that our marks say little about its phase. Its cut leaves two unlike faces.", "r²SCAN+rVV10": 3.94, "one-shot HSE06": 5.05, "HSE06": 4.93}, {"member": "ZrO2", "note": "A film that we count as having left this phase is 0.22 J/m² lower in r²SCAN+rVV10. Any faces with which it leaves its phase are passed over, so its faces needn't be those that it has at other thicknesses. It was cut through a plane of cations, which left at least one face grooved or stepped, with its outer plane only partly filled. Its layers here are equal groups of cations in order of their heights as cut, and one may span two planes. It's so thin that our marks say little about its phase. Its cut leaves two unlike faces.", "r²SCAN+rVV10": 3.63, "one-shot HSE06": 4.8, "HSE06": 4.7}, {"member": "Hf0.5Zr0.5O2", "note": "A film that we count as having left this phase is 0.24 J/m² lower in r²SCAN+rVV10. Any faces with which it leaves its phase are passed over, so its faces needn't be those that it has at other thicknesses. It was cut through a plane of cations, which left at least one face grooved or stepped, with its outer plane only partly filled. Its layers here are equal groups of cations in order of their heights as cut, and one may span two planes. It's so thin that our marks say little about its phase. Its cut leaves two unlike faces.", "r²SCAN+rVV10": 3.79, "one-shot HSE06": 4.97, "HSE06": 4.87}], "agreement": {"margin": 0.05, "all methods": {"on_each_member's_sign": {"agree": 3, "disagree": 0}, "on_each_pair's_order": {"agree": 3, "disagree": 0}}, "one-shot HSE06 against r²SCAN+rVV10": {"on_each_member's_sign": {"agree": 3, "disagree": 0}, "on_each_pair's_order": {"agree": 3, "disagree": 0}, "mean_difference": 1.15, "mean_absolute_difference_as_percent_of_the_mean_size": 30.5, "mean_absolute_difference_in_changes_between_members_as_percent_of_their_mean_size": 22.6}, "HSE06 against r²SCAN+rVV10": {"on_each_member's_sign": {"agree": 3, "disagree": 0}, "on_each_pair's_order": {"agree": 3, "disagree": 0}, "mean_difference": 1.05, "mean_absolute_difference_as_percent_of_the_mean_size": 27.6, "mean_absolute_difference_in_changes_between_members_as_percent_of_their_mean_size": 29.0}}}, {"quantity": "the crystal's ionisation energy through the film's faces, as their mean, in eV", "methods_and_checks": ["Single points, in VASP unless another code is named, on r²SCAN+rVV10 structures that the learned potential PET-MAD searched, at 0 K with static nuclei. One-shot HSE06 is HSE06's energy and levels on r²SCAN+rVV10's orbitals, without self-consistency. The crystals' ionisation energies in HSE06, one-shot or self-consistent, against 9 from photoemission on oxides and GaN: 7% off on average (our mark is 10%), and 3 are too large in size; the changes between them are 71% off (mark 50%), and 24 of 27 go the right way. This missed our marks. A search with twice the effort, from another seed, found a lower form, by over 0.02 J/m², in 0 of 40 bare films that keep their phase. The largest gain was 0.00 J/m², or 0% of their mean surface energy. The records give the forms so found, but a film with no such start may have missed as much. One-shot gaps are wider than self-consistent ones by 10% in TiO2, 32% in CeO2, and within 5% of them in our other compounds that had both."], "members": [{"member": "HfO2", "note": "A film that we count as having left this phase is 0.26 J/m² lower in r²SCAN+rVV10. Any faces with which it leaves its phase are passed over, so its faces needn't be those that it has at other thicknesses. It was cut through a plane of cations, which left at least one face grooved or stepped, with its outer plane only partly filled. Its layers here are equal groups of cations in order of their heights as cut, and one may span two planes. It's so thin that our marks say little about its phase. Its cut leaves two unlike faces.", "r²SCAN+rVV10": 6.78, "one-shot HSE06": 7.54, "HSE06": 7.5}, {"member": "ZrO2", "note": "A film that we count as having left this phase is 0.22 J/m² lower in r²SCAN+rVV10. Any faces with which it leaves its phase are passed over, so its faces needn't be those that it has at other thicknesses. It was cut through a plane of cations, which left at least one face grooved or stepped, with its outer plane only partly filled. Its layers here are equal groups of cations in order of their heights as cut, and one may span two planes. It's so thin that our marks say little about its phase. Its cut leaves two unlike faces.", "r²SCAN+rVV10": 6.6, "one-shot HSE06": 7.36, "HSE06": 7.32}, {"member": "Hf0.5Zr0.5O2", "note": "A film that we count as having left this phase is 0.24 J/m² lower in r²SCAN+rVV10. Any faces with which it leaves its phase are passed over, so its faces needn't be those that it has at other thicknesses. It was cut through a plane of cations, which left at least one face grooved or stepped, with its outer plane only partly filled. Its layers here are equal groups of cations in order of their heights as cut, and one may span two planes. It's so thin that our marks say little about its phase. Its cut leaves two unlike faces.", "r²SCAN+rVV10": 6.66, "one-shot HSE06": 7.42, "HSE06": 7.38}], "agreement": {"margin": 0.05, "all methods": {"on_each_member's_sign": {"agree": 3, "disagree": 0}, "on_each_pair's_order": {"agree": 3, "disagree": 0}}, "one-shot HSE06 against r²SCAN+rVV10": {"on_each_member's_sign": {"agree": 3, "disagree": 0}, "on_each_pair's_order": {"agree": 3, "disagree": 0}, "mean_difference": 0.76, "mean_absolute_difference_as_percent_of_the_mean_size": 11.4, "mean_absolute_difference_in_changes_between_members_as_percent_of_their_mean_size": 0.0}, "HSE06 against r²SCAN+rVV10": {"on_each_member's_sign": {"agree": 3, "disagree": 0}, "on_each_pair's_order": {"agree": 3, "disagree": 0}, "mean_difference": 0.72, "mean_absolute_difference_as_percent_of_the_mean_size": 10.8, "mean_absolute_difference_in_changes_between_members_as_percent_of_their_mean_size": 0.0}}}, {"quantity": "the mean surface stress, in N/m", "methods_and_checks": ["Single points, in VASP unless another code is named, on r²SCAN+rVV10 structures that the learned potential PET-MAD searched, at 0 K with static nuclei. One-shot HSE06 is HSE06's energy and levels on r²SCAN+rVV10's orbitals, without self-consistency. It hasn't been checked against measurements. A search with twice the effort, from another seed, found a lower form, by over 0.02 J/m², in 0 of 40 bare films that keep their phase. The largest gain was 0.00 J/m², or 0% of their mean surface energy. The records give the forms so found, but a film with no such start may have missed as much."], "members": [{"member": "HfO2", "note": "A film that we count as having left this phase is 0.26 J/m² lower in r²SCAN+rVV10. Any faces with which it leaves its phase are passed over, so its faces needn't be those that it has at other thicknesses. It was cut through a plane of cations, which left at least one face grooved or stepped, with its outer plane only partly filled. Its layers here are equal groups of cations in order of their heights as cut, and one may span two planes. It's so thin that our marks say little about its phase. Its cut leaves two unlike faces.", "r²SCAN+rVV10": 0.86}, {"member": "ZrO2", "note": "A film that we count as having left this phase is 0.22 J/m² lower in r²SCAN+rVV10. Any faces with which it leaves its phase are passed over, so its faces needn't be those that it has at other thicknesses. It was cut through a plane of cations, which left at least one face grooved or stepped, with its outer plane only partly filled. Its layers here are equal groups of cations in order of their heights as cut, and one may span two planes. It's so thin that our marks say little about its phase. Its cut leaves two unlike faces.", "r²SCAN+rVV10": 0.64}, {"member": "Hf0.5Zr0.5O2", "note": "A film that we count as having left this phase is 0.24 J/m² lower in r²SCAN+rVV10. Any faces with which it leaves its phase are passed over, so its faces needn't be those that it has at other thicknesses. It was cut through a plane of cations, which left at least one face grooved or stepped, with its outer plane only partly filled. Its layers here are equal groups of cations in order of their heights as cut, and one may span two planes. It's so thin that our marks say little about its phase. Its cut leaves two unlike faces.", "r²SCAN+rVV10": 0.73}]}]}